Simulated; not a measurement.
{"formula": "BaGa4O7", "space_group": "Pmn2_1", "property": "Seebeck coefficient against doping and temperature", "of": {"carriers": "holes"}, "method": {"name": "Boltzmann equation at a constant relaxation time, on HSE06's bands with spin–orbit coupling, as our own script fitted them to its levels and r²SCAN's", "program": "The DFT code and BoltzTraP2 26.3.1", "known_error": "In our only tests with gaps over 1 eV in r²SCAN, on three oxides and TiCoSb, whose gaps reach 2.2 eV, it fell short of all 14 measured coefficients, typically by a third. Our checks add no k-points between the lines that a note describes, so a value can occasionally be off by several times what they show, above all where many bands cross near an edge, as in a supercell."}, "notes": ["Each mass is that of one parabolic band with as many holes and the same conductivity or Seebeck coefficient.", "While one sign of carrier conducts, the coefficient depends on how the relaxation time changes with energy, and not on its length. The second set of values has scattering in proportion to the density of states, which in doped crystals missed measurements by more, nearly always falling short, and sometimes had the wrong sign.", "Doping only moves the Fermi level in the static crystal's bands, which is crude at 10²¹ per cm³. Phonon drag and polarons are left out, and whether the crystal can be so doped or so heated isn't calculated.", "The remaining notes are on the crystal's structure and ground state.", "The gap in r²SCAN is typically 20 to 30% too narrow, by our tests."], "caution": "Some of these results are doubtful; see the notes after them.", "structure": {"cell": {"a": 13.109, "b": 5.237, "c": 4.985}, "sites": [["Ba", "2a", 0, 0.1772, 0], ["Ga", "4b", 0.1172, 0.6782, 0.4955], ["Ga", "4b", 0.249, 0.1871, 0.4841], ["O", "2a", 0, 0.8244, 0.3799], ["O", "4b", 0.1265, 0.7232, 0.8597], ["O", "4b", 0.1282, 0.3399, 0.4109], ["O", "4b", 0.2319, 0.8505, 0.3551]], "relaxed_in": "r²SCAN", "starting_structure": "a calculated one from the Alexandria database"}, "values": {"net_doping_per_cm3": [1e+18, 1e+19, 1e+20, 1e+21], "seebeck_coefficient_microvolt_per_K": {"300 K": [678, 480, 285, 111], "600 K": [757, 559, 361, 168], "900 K": [801, 603, 405, 209]}, "seebeck_coefficient_with_scattering_by_density_of_states_microvolt_per_K": {"300 K": [608, 410, 219, 62], "600 K": [706, 507, 310, 122], "900 K": [757, 558, 360, 166]}, "seebeck_coefficient_by_axis_microvolt_per_K": {"a": {"300 K": [null, null, null, null], "600 K": [896, 697, 501, 314], "900 K": [937, 738, 540, 341]}, "b": {"300 K": [661, 463, 265, 76], "600 K": [745, 547, 349, 162], "900 K": [812, 614, 416, 228]}, "c": {"300 K": [682, 484, 291, 117], "600 K": [756, 558, 360, 163], "900 K": [790, 591, 393, 194]}}, "conductivity_over_relaxation_time_1e18_per_ohm_m_s": {"300 K": [0.0068, 0.068, 0.65, 5.0], "600 K": [0.0041, 0.041, 0.4, 3.5], "900 K": [0.0028, 0.028, 0.28, 2.5]}, "conductivity_over_relaxation_time_by_axis_1e18_per_ohm_m_s": {"a": {"300 K": [null, null, null, null], "600 K": [0.00031, 0.0031, 0.032, 0.34], "900 K": [0.00041, 0.0041, 0.041, 0.43]}, "b": {"300 K": [0.0046, 0.046, 0.44, 2.9], "600 K": [0.0024, 0.024, 0.23, 1.9], "900 K": [0.0016, 0.016, 0.16, 1.4]}, "c": {"300 K": [0.016, 0.15, 1.5, 12], "600 K": [0.0097, 0.097, 0.95, 8.2], "900 K": [0.0063, 0.063, 0.63, 5.6]}}, "fermi_level_below_the_valence_band_top_eV": {"300 K": [-0.14, -0.09, -0.02, 0.06], "600 K": [-0.36, -0.24, -0.12, 0.02], "900 K": [-0.59, -0.41, -0.23, -0.04]}, "conductivity_mass_in_electron_masses": {"300 K": [4.1, 4.2, 4.3, 5.6], "600 K": [6.8, 6.9, 7.0, 8.1], "900 K": [10, 10, 10, 11]}, "seebeck_mass_in_electron_masses": {"300 K": [4.2, 4.2, 4.2, 4.1], "600 K": [3.9, 3.9, 3.8, 3.6], "900 K": [3.6, 3.6, 3.6, 3.5]}, "highest_power_factor_over_relaxation_time_1e10_W_per_m_K2_s": {"300 K": 7.3, "600 K": 9.9, "900 K": 11}, "doping_at_that_power_factor_per_cm3": {"300 K": 4e+20, "600 K": 8e+20, "900 K": 1e+21}, "seebeck_coefficient_at_that_power_factor_microvolt_per_K": {"300 K": 171, "600 K": 190, "900 K": 209}, "gap_of_these_bands_eV": 4.58}, "ground_state": {"method": "r²SCAN", "program": "dft", "energy_above_hull_meV_per_atom": 37, "magnetic_order": "none"}, "notes_on_the_results": {"notes": ["The bands are r²SCAN's, corrected by a fit to HSE06's own levels at 36 k-points. Near the edges the fit misses a point that is left out of it by about 2 meV, on average.", "The bands have a gap of 4.58 eV, against a gap of 3.49 eV in r²SCAN with spin–orbit coupling.", "The sums count the calculated bands' states within 1.2 eV of the band edges, with BoltzTraP2's limit on the Fermi function's argument (fd._FD_XMAX) set to 60. For the second set, our script finds the mean squared velocity at each energy in bins of 0.005 meV, on up to eight randomly shifted k-meshes.", "BoltzTraP2 interpolated the bands from 396 k-points that symmetry leaves distinct, and misses further points near the edges by about 1 meV. The crystal's lattice planes lie up to 13.1 Å apart, so each k-point near a band edge was put on a line of 16 across the zone, at right angles to those planes. As a check, the sums were repeated with lines of half as many, and with a Fourier series that is smoother from one line to the next, each time with other random shifts. That changes the given tables of Seebeck coefficients and conductivities by 5% or less, with a coefficient's size taken as at least 86 μV/K and at most 500. The values along an axis are null wherever it conducts under 2% as well as the best, since the fit's errors of a few meV can exceed the bands' own dispersion along it.", "The values without an axis are for grains of all orientations side by side. It can conduct under 5% as well along a as it does at best, so the coefficient there is of little use.", "The highest power factor is sought among the dopings of 10¹⁷ to 10²¹ per cm³ that give the coefficient the carriers' own sign, and leave the Fermi level within 0.5 eV of the gap. At 900 K it is still rising at one of those limits.", "The remaining notes are on the crystal's structure and ground state.", "The crystal lies 37 meV per atom above another structure of this formula, one built by analogy with a form of BaFe₄O₇, in space group P6_3/m."]}, "run_times": {"this_property": ["r²SCAN+SOC single point with band energies, 4 runs (24 atoms, 32 k-points): from 28 s (bands at 6 k-points) to 72 s (bands at 55 k-points) on 16 vCPUs (AMD EPYC), summing to 3.2 min.", "Gaussian-process model of a hybrid's correction to the bands, 3 runs: 1 s each on 4 vCPUs (AMD EPYC), summing to 3 s.", "HSE06+SOC single point with band energies, 4 runs (24 atoms, 12 k-points, light settings): from 1.7 min (bands at 6 k-points) to 2.6 min (bands at 9 k-points) on 32 vCPUs (AMD EPYC), summing to 8.8 min.", "r²SCAN+SOC single point with band energies, 4 runs (24 atoms, 32 k-points, bands at 78 k-points): 3.3 to 5.7 min each on 16 vCPUs (Intel Xeon), summing to 18 min.", "BoltzTraP2, band interpolation and Boltzmann transport, 3 runs (24 atoms, 36 bands): from 47 s (214 irreducible k-points) to 74 s (396 irreducible k-points) on 4 vCPUs (AMD EPYC), summing to 3.0 min.", "Together these used 11 vCPU-hours."]}}